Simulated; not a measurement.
{"formula": "CaIrSn2", "space_group": "Cmcm", "property": "orbital make-up of the electronic states", "method": {"name": "r²SCAN, with Löwdin's projections of the states", "program": "our DFT code", "known_error": "In our tests on 61 crystals, our DFT code and VASP agreed within 0.05 eV on a centre and 1 point on a share nine times in ten, but another choice of orbitals often changes a share by 10 to 60% of itself, and typically moves a centre by 0.1 eV, or by 0.3 for an early metal's d and 0.7 for a metal's p."}, "notes": ["Our DFT code projects the states on free atoms' orbitals, made orthogonal by Löwdin's method, and our own script averages over energy, so counts and shares are approximate.", "A shell's centre is the mean energy of the middle 80% of its filled states, over all its element's atoms, and its marks are the means around their 10% and 90% points. Its count includes its share of the bonds, so a formally empty shell has one too.", "Energies are from the Fermi level, and states are counted down to −12 eV, or −17 for Sn 5s and Sn 5p. A shell may have gaps between its marks, so its centre is a mean and needn't be a level. Weight in a distant band can pull a mark far out, and the centre too.", "Densities of states are of both spins, and are converged to about 5%, except beside narrow peaks and in dips. Those at the Fermi level are averaged over about 0.1 eV, so beside a steep edge they take in its tail.", "The rest of the states lies in shells that aren't named, such as most elements' outer s, or in no orbital, as between the atoms. Most metals' empty p shells aren't projected on, so their neighbours' counts and shares take in part of that weight.", "The empty d shell of Ca is projected on for the shares, and not for the counts.", "The d shell of Ca is wide enough to take in part of the neighbours' states, so its weight at the Fermi level can be too high.", "These states are calculated without spin–orbit coupling, which would split Ir 5d and Sn 5p."], "values": {"filled_shells": {"Ir 5d": {"electrons_per_atom": 8.3, "centre_eV": -2.69, "lower_mark_eV": -4.6, "upper_mark_eV": -1.2}, "Sn 5s": {"electrons_per_atom": 1.5, "centre_eV": -7.79, "lower_mark_eV": -10.1, "upper_mark_eV": -2.9}, "Sn 5p": {"electrons_per_atom": 2.9, "centre_eV": -3.3, "lower_mark_eV": -7.0, "upper_mark_eV": -0.7}}, "states_at_the_fermi_level_per_eV_per_atom": 0.34, "mean_states_per_eV_per_atom_in_ranges_from_the_fermi_level": {"−1.5 to 0 eV": 0.51, "−0.3 to 0 eV": 0.37, "0 to 0.3 eV": 0.31, "0 to 1.5 eV": 0.32}, "shares_at_the_fermi_level_percent": {"Sn 5p": 41, "Ir 5d": 25, "Ca 3d": 18, "Sn 5s": 6, "the rest": 10}, "states_at_the_fermi_level_per_eV_per_atom_of_its_element": {"Ca 3d": 0.25, "Ir 5d": 0.34, "Sn 5s": 0.04, "Sn 5p": 0.28}}, "structure": {"cell": {"a": 4.325, "b": 10.876, "c": 7.566}, "sites": [["Ca", "4c", 0, 0.0673, 0.25], ["Ir", "4c", 0, 0.7884, 0.25], ["Sn", "8f", 0, 0.3549, 0.0467]], "relaxed_in": "r²SCAN", "starting_structure": "a calculated one from the Materials Project"}, "ground_state": {"method": "r²SCAN", "program": "our DFT code", "energy_above_hull_meV_per_atom": 0, "magnetic_order": "none"}, "notes_on_the_results": {"notes": ["Within 1.5 eV of the Fermi level the density of states, per eV and atom and averaged over about 0.1 eV, is highest (0.73) at −1.40 eV. Within 1.5 eV of the Fermi level it is lowest (0.28) at +0.85 eV."]}, "run_times": {"this_property": ["Our DFT code, r²SCAN single point with density of states, 2 runs (8 atoms, 405 k-points, 2,304-point k-mesh for the density of states): 18 to 21 s each on 16 vCPUs (AMD EPYC).", "Of these, the runs added for the analysis of the shells used 4.8 vCPU-minutes.", "Of these, the runs added for the analysis of the Fermi level used 5.6 vCPU-minutes."]}}